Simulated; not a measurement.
{"formula": "AgGaSe2", "space_group": "I-42d", "property": "point defect", "of": {"defect": "Co on Ga's site"}, "method": {"name": "r²SCAN supercell at one k-point, searched from several starting structures in PBEsol, corrected for its size, and set against HSE06's band edges", "program": "VASP 6.6.1, with our DFT code for the band edges and the permittivity, and pydefect 0.10.1 for the correction", "known_error": "Twenty-nine levels of Ti to Cu, nearly all in tetrahedral semiconductors, were 0.2 eV from measured ones on average, but both in gaps of over 3.5 eV were 0.8 too high; formation energies were 0.5 eV off for Schottky and Frenkel pairs, nearly all in halides, and a like calculation of neutral oxygen vacancies was 0.8 eV off."}, "notes": ["Where Co has a partly filled d or f shell, its levels are less sure, since r²SCAN misplaces such a shell.", "The remaining notes are on the crystal's structure and ground state.", "r²SCAN puts Cu's and Ag's filled d levels too high, so such a compound's gap is typically 0.6 to 1.1 eV too narrow, and can close."], "caution": "Some of these results are doubtful; see the notes after them.", "values": {"host_band_gap_eV": 1.4, "stable_charges": [0, -1], "transition_levels": [{"charges": "0/-1", "above_valence_band_eV": 0.51, "below_conduction_band_eV": 0.89}], "formation_energy_with_fermi_level_at_valence_band_top_eV": {"+2": 0.89, "+1": 0.75, "0": 0.49, "-1": 1.0, "-2": 3.24}, "formation_energy_with_fermi_level_in_mid_gap_eV": 0.3, "growth_for_these_energies": {"favours_the_defect": "most", "chemical_potentials_from_elements_at_0_K_eV": {"Co": -0.36, "Ga": -1.47}, "in_equilibrium_with": ["solid Ag₉GaSe₆ from the Materials Project", "solid Co₃Se₄ from the Materials Project", "solid CoSe₂ from the Materials Project"]}, "unpaired_electrons": {"0": 4, "-1": 3}, "capture_of_a_carrier": {"charge_before": 0, "captures": "electron", "zero_phonon_line_eV": 0.89, "relaxation_energy_eV": 0.12, "mean_phonon_energy_meV": null, "huang_rhys_factor": null, "classical_barrier_to_nonradiative_capture_eV": null, "emission_peak_if_radiative_eV": 0.77, "emission_width_at_300_K_eV": 0.18}}, "structure": {"cell": {"a": 6.016, "c": 10.995}, "sites": [["Ag", "4a", 0, 0, 0], ["Ga", "4b", 0, 0, 0.5], ["Se", "8d", 0.2823, 0.25, 0.125]], "relaxed_in": "r²SCAN", "starting_structure": "a measured one from the Crystallography Open Database"}, "ground_state": {"method": "r²SCAN", "program": "our DFT code", "energy_above_hull_meV_per_atom": 0, "magnetic_order": "none"}, "notes_on_the_results": {"notes": ["Charges from +2 to −2 were calculated, in a supercell of 48 atoms whose images lie 11.0 Å apart. There, at one mean-value k-point, away from Γ, VASP relaxed 23 defect structures with PBEsol, and then, with r²SCAN, the best at each charge that the defect held. A relaxation stops, often at its first step in the second functional, once it is predicted to gain under 4 meV more in the first or 8 meV in the second, and that gain is counted. One that runs out of steps may have up to 50 meV left. The size correction (after Kumagai and Oba) uses a static permittivity of 10.6.", "Aligned by the mean electrostatic potential, HSE06's valence-band top lies 0.36 eV below r²SCAN's, and its conduction-band bottom 0.23 eV above r²SCAN's, whose gap is 0.81 eV with the supercell's settings. Unless it is said below, a deep level stays put while those edges move, so its depth changes by that edge's shift.", "No positive state was found to be stable in the gap (though the crossing (+1/0) lies only 0.26 eV inside the valence band).", "At a charge of 0, with four unpaired electrons and 70% of the atoms' spin on one Co, it has 4 Se at 2.36 Å, where Ga had 4 Se at 2.42 Å. At a charge of −1, with three unpaired electrons and 86% of the atoms' spin on one Co, it has 4 Se at 2.39 Å, where Ga had 4 Se at 2.42 Å.", "At a charge of 0 the defect can capture an electron from the conduction-band bottom, which frees 0.89 eV. The atoms then move, by 1.2 amu^½ Å in mass-weighted distance, and give 0.12 eV to phonons, so the emission peaks at 0.77 eV. Of that relaxation, 0.06 eV is the correction for the cell's size, mostly for the ions' polarisation beyond it. The motion and its forces are only those within the cell. They relax too little within the cell for the phonons' energy to be told from noise, but by a classical estimate the band is 0.18 eV wide at half its height at 300 K. As it came, that energy is 25 meV, for a Huang–Rhys factor of 4.7, which is only for information. The two states' parabolas cross 1.3 eV up, which is the classical barrier to capture without light. Any error in HSE06's gap passes into these energies. This isn't the light of a transition within Co's own d or f shells, which wasn't calculated. With so little relaxation the barrier can't be told from noise either. In our tests in GaN, this method's emission peaks were 0.15 to 0.9 eV too low.", "With the Fermi level less than 0.40 eV below the conduction-band bottom its energy is below zero, so it would form until it had pushed the Fermi level back.", "At a charge of +1, where it isn't stable, the last carriers may be the band's own, which only so small a cell holds near the defect. An electron that might trap itself beside it wasn't sought. Only the nearest neighbours are listed, so longer bonds may be left out."]}, "run_times": {"this_property": ["Our DFT code, r²SCAN single point (8 atoms, 75 k-points): 5 s on 4 vCPUs (Intel Xeon 6975P-C).", "Our DFT code, HSE06 single point with band energies (8 atoms, 75 k-points, bands at 2 k-points): 47 s on 16 vCPUs (AMD EPYC).", "Our DFT code, r²SCAN single point with band energies (8 atoms, 5×5×5 k-mesh, bands at 4 k-points): 12 s on 4 vCPUs (AMD EPYC).", "Our DFT code, r²SCAN DFPT Γ-point phonons, permittivity and Born charges with their ground state (8 atoms, 5×5×5 k-mesh, 5×5×5 k-mesh for the density and further k-points of its own for the field's response): 45 s on 16 vCPUs (AMD EPYC).", "pydefect, finite-size charge corrections, 29 runs: 2 to 3 s each on 4 vCPUs (AMD EPYC), summing to 65 s.", "Its runs, timed or not, include those on the perfect crystal, and any on an element, but not those behind its hull of competing phases."]}}